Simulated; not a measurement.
{"material": "amorphous SiO₂/largely crystalline HfO₂ with an oxide layer of 75% Sc and 25% Be", "family": "dipole layers between amorphous silica and largely crystalline hafnia", "design": {"dopant": "Be", "codopant": "Sc", "share": 75}, "added_cations_1e14_per_cm2": {"Be": 1.81, "Sc": 5.44}, "method": "Learned potentials made this structure. NEP89 quenched the two films, and PET-MAD relaxed them, and then, with every mass set to 25 u, melted the middle of the stack at 5000 K, held it at 3200 K for 4.5 ps, cooled it to 1400 K in 9 ps and then to 100 K, and relaxed it. r²SCAN at 500 eV (PAW, Γ point, dipole correction) then relaxed it for up to 12 steps, towards 0.12 eV/Å. Atoms tagged 0 stayed where the potentials put them, and those tagged 2 moved as one body. The undoped stacks' and crystalline oxides' values were calculated beforehand in the DFT code, with the same PAW files. A threshold shift is the vacuum step of a blank, which is the same stack with a layer of HfO₂, less this stack's.", "check_against_measurements": "This method missed its check: for six elements, differences between mean shifts were 0.32 V off, where 0.25 was allowed and predicting no change gives 0.44. That supports a large change's direction, and not its size. The other quantities are unchecked. No measured shift was compared for Be. Measured with Sc alone, in other stacks: −0.05 V for a whole film of its oxide, with fixed charge taken out (Adachi et al., ECS Transactions 11(4), 157, 2007).", "limits": "There is no silicon channel, gate metal or fixed charge, and the layer was put at the interface by hand. The potentials have no explicit long-range electrostatics. PET-MAD's energies favour large dipoles more than r²SCAN's do, so it probably exaggerates differences between layers. The slab's free faces can set its gap. The melt's height is fixed by an assumed volume for each oxide, which the added thickness mostly repeats.", "note": "This is one small glass. Its step scatters from glass to glass by 0.6 to 1.2 V, depending on the layer, so only the mean of many is a prediction. A state's shares are as the DFT code divides it among the atoms, and another division would give other shares.", "zero_of_the_shifts": "The blank only adds HfO₂ to HfO₂, which should shift nothing, yet its vacuum step lies 0.26 ± 0.05 V from that of the stack with no layer, for an unknown cause. So the zero of these shifts is unsure by about that much, and those from the blank were mostly more negative than the measured ones. This layer's mean shift is negative from the blank and positive from the stack with no layer, so the calculation doesn't show which way it moves a threshold.", "threshold_shift_of_all_cells_V": {"mean": -0.103, "standard_error": 0.061, "cells": 128, "mean_from_the_stack_with_no_layer": 0.162}, "r2SCAN": {"vacuum_step_hafnia_less_silica_eV": -0.911, "slab_gap_eV": 3.915, "highest_filled_state_shares": {"Si": 0.0, "O": 0.95, "Hf": 0.04, "Sc": 0.0, "Be": 0.0}, "lowest_empty_state_shares": {"Si": 0.01, "O": 0.24, "Hf": 0.11, "Sc": 0.64, "Be": 0.0}, "threshold_shift_V": -0.873, "largest_force_left_eV_per_angstrom": 0.23, "dopants": {"Be": {"effective_coordination_number": 3.41, "oxygen_bond_angstrom": 1.586, "share_of_its_oxygens_on_Si": 0.2, "share_of_its_oxygens_on_Hf": 0.6}, "Sc": {"effective_coordination_number": 4.78, "oxygen_bond_angstrom": 2.072, "share_of_its_oxygens_on_Si": 0.38, "share_of_its_oxygens_on_Hf": 0.52}}, "Si_O_Si_bridges": 44, "oxygens_on_one_Si": 8, "O_O_bonds": 0}, "structure_from_the_learned_potentials": {"cell_angstrom": [10.5, 10.5, 28.0], "elements": "Si Si Si O O Si O Si O O O O O Si O Si O Si O O O Si O O Si O O O O O Si Si Si O Si Si O Si O O O O Si O Si O O O O O Si Si O O O Si Si O O O Si O O Si O O O O O O O O O O Hf O Hf Hf Hf O O Hf O O O O O O Hf Hf O Hf Hf O O Hf Hf O O Hf Hf Hf O O O Hf O Hf O Hf Hf O O O O O Hf O O Hf O O O O O O O O O O Hf O O O O O Hf O O Hf O O O Hf Sc O O Sc Sc O O O Be O O Sc Sc O Be O O O Sc", "tags": "0111111110000101010111011111001000110011111001111100000000010000100101112111222211211221122121221212212121112212111211221111212112112221212222211111111111111111111", "positions_angstrom": [[6.223, 4.49, 6.405], [6.305, 4.351, 9.461], [8.406, 2.482, 10.314], [4.749, 4.497, 9.876], [9.127, 7.943, 12.991], [1.218, 5.515, 10.714], [1.092, 4.784, 9.268], [10.277, 9.117, 12.748], [0.58, 4.774, 11.979], [4.187, 0.811, 5.755], [7.568, 8.087, 5.857], [6.368, 3.982, 7.933], [7.666, 4.291, 5.658], [4.953, 7.355, 14.238], [9.73, 7.758, 7.338], [5.063, 4.425, 13.805], [4.166, 2.169, 7.949], [7.247, 0.626, 12.058], [9.373, 4.705, 7.592], [8.489, 1.672, 11.736], [3.972, 3.207, 13.887], [2.751, 8.841, 12.612], [4.89, 8.663, 6.21], [3.241, 10.336, 12.896], [7.541, 8.211, 12.597], [7.113, 5.738, 9.676], [7.329, 7.916, 11.006], [6.895, 0.036, 10.59], [3.679, 10.112, 8.048], [10.27, 10.38, 7.065], [7.485, 0.163, 9.087], [9.988, 9.17, 8.079], [6.169, 7.696, 6.666], [6.127, 0.39, 8.23], [6.476, 7.218, 9.803], [4.353, 5.628, 10.964], [9.416, 6.224, 5.308], [9.2, 7.764, 5.803], [9.618, 3.457, 9.958], [2.78, 5.713, 11.098], [4.671, 8.383, 15.428], [0.012, 9.364, 11.156], [1.086, 8.523, 10.254], [8.571, 9.499, 8.756], [10.389, 3.931, 8.604], [4.778, 5.764, 14.756], [8.379, 1.504, 9.03], [6.987, 3.252, 10.415], [0.609, 6.992, 10.407], [9.931, 10.482, 13.446], [9.216, 4.729, 5.962], [3.746, 9.859, 6.428], [6.428, 7.874, 8.289], [5.076, 3.48, 5.8], [2.205, 9.547, 5.888], [0.645, 10.102, 5.732], [0.906, 2.618, 6.063], [0.977, 9.071, 8.699], [0.717, 1.18, 5.26], [4.975, 7.033, 10.426], [3.995, 2.358, 6.329], [5.842, 6.102, 6.367], [2.51, 2.918, 5.937], [4.596, 0.791, 8.711], [4.334, 1.035, 10.292], [0.59, 2.769, 7.683], [10.373, 3.712, 5.386], [2.511, 8.692, 11.001], [10.183, 8.895, 5.037], [7.407, 9.784, 12.928], [3.776, 7.686, 13.131], [5.072, 5.084, 12.324], [9.802, 4.854, 21.141], [8.01, 0.748, 15.586], [7.781, 4.912, 17.573], [4.501, 6.254, 19.301], [1.053, 0.719, 21.434], [6.302, 8.627, 22.531], [2.798, 3.38, 22.533], [6.302, 10.101, 21.142], [4.531, 3.586, 19.064], [9.827, 2.538, 18.849], [6.301, 2.128, 20.948], [1.072, 1.08, 19.339], [6.137, 0.947, 17.312], [4.55, 2.084, 22.906], [1.052, 2.089, 22.906], [4.522, 1.069, 19.364], [6.189, 2.266, 18.844], [9.802, 3.382, 22.533], [2.803, 10.104, 21.147], [9.856, 7.68, 18.806], [6.299, 3.379, 22.533], [2.9, 6.179, 17.306], [1.052, 7.337, 22.907], [9.805, 8.632, 22.535], [4.592, 9.813, 16.811], [2.802, 2.131, 20.948], [6.49, 9.008, 17.149], [4.552, 0.717, 21.433], [4.549, 5.965, 21.426], [8.032, 10.296, 17.535], [6.305, 7.377, 20.944], [6.19, 6.219, 17.41], [8.048, 2.084, 22.904], [1.036, 10.328, 17.719], [0.119, 6.829, 17.044], [2.883, 2.306, 18.852], [8.053, 7.334, 22.9], [1.051, 5.97, 21.43], [6.305, 7.724, 18.787], [1.048, 4.531, 22.96], [9.744, 4.092, 17.325], [1.161, 3.534, 18.861], [2.986, 3.605, 16.952], [4.55, 4.525, 22.954], [1.189, 5.048, 17.439], [1.062, 6.206, 19.272], [9.808, 2.133, 20.95], [2.802, 8.629, 22.533], [4.478, 8.756, 18.659], [0.706, 4.906, 15.377], [9.781, 9.147, 17.275], [8.039, 0.976, 19.212], [8.05, 4.526, 22.956], [8.205, 6.228, 19.1], [9.804, 10.104, 21.146], [8.063, 8.757, 19.063], [6.178, 3.604, 17.076], [6.301, 4.851, 21.141], [2.762, 7.605, 18.81], [9.967, 1.263, 17.305], [4.553, 7.332, 22.9], [2.8, 7.381, 20.946], [9.812, 7.383, 20.947], [2.783, 0.944, 17.299], [8.05, 5.966, 21.429], [1.07, 8.821, 19.15], [2.799, 4.853, 21.144], [8.052, 0.715, 21.433], [4.554, 9.774, 22.958], [8.05, 9.776, 22.959], [1.054, 9.779, 22.963], [4.546, 4.992, 17.63], [0.575, 3.859, 13.701], [6.438, 7.445, 13.524], [7.948, 3.454, 18.996], [6.334, 1.757, 15.331], [2.966, 2.111, 15.491], [4.558, 0.837, 15.344], [9.269, 3.309, 14.51], [0.861, 10.191, 15.643], [7.929, 4.169, 14.591], [1.244, 8.492, 13.374], [8.302, 5.232, 15.629], [4.197, 1.376, 12.204], [10.011, 1.11, 15.018], [1.29, 2.183, 14.468], [9.699, 4.449, 15.728], [6.06, 1.394, 12.847], [2.438, 8.788, 17.014], [6.493, 3.741, 14.25], [0.918, 8.243, 15.725]]}, "structure_after_r2SCAN": {"cell_angstrom": [10.5, 10.5, 28.0], "elements": "Si Si Si O O Si O Si O O O O O Si O Si O Si O O O Si O O Si O O O O O Si Si Si O Si Si O Si O O O O Si O Si O O O O O Si Si O O O Si Si O O O Si O O Si O O O O O O O O O O Hf O Hf Hf Hf O O Hf O O O O O O Hf Hf O Hf Hf O O Hf Hf O O Hf Hf Hf O O O Hf O Hf O Hf Hf O O O O O Hf O O Hf O O O O O O O O O O Hf O O O O O Hf O O Hf O O O Hf Sc O O Sc Sc O O O Be O O Sc Sc O Be O O O Sc", "tags": "0111111110000101010111011111001000110011111001111100000000010000100101112111222211211221122121221212212121112212111211221111212112112221212222211111111111111111111", "positions_angstrom": [[6.223, 4.49, 6.405], [6.312, 4.328, 9.473], [8.454, 2.471, 10.289], [4.757, 4.459, 9.904], [9.277, 7.77, 12.773], [1.211, 5.623, 10.574], [1.091, 4.868, 9.148], [10.435, 8.935, 12.757], [0.4, 4.942, 11.741], [4.187, 0.811, 5.755], [7.568, 8.087, 5.857], [6.368, 3.982, 7.933], [7.666, 4.291, 5.658], [5.119, 7.505, 14.148], [9.73, 7.758, 7.338], [5.23, 4.613, 13.692], [4.166, 2.169, 7.949], [7.385, 0.588, 12.006], [9.373, 4.705, 7.592], [8.622, 1.634, 11.695], [4.205, 3.361, 13.733], [2.916, 8.825, 12.487], [4.89, 8.663, 6.21], [3.313, 10.332, 12.828], [7.709, 8.18, 12.5], [7.102, 5.722, 9.686], [7.33, 7.924, 10.944], [6.929, 0.039, 10.567], [3.679, 10.112, 8.048], [10.27, 10.38, 7.065], [7.493, 0.172, 9.059], [9.988, 9.17, 8.079], [6.169, 7.696, 6.666], [6.127, 0.39, 8.23], [6.471, 7.206, 9.773], [4.346, 5.674, 10.898], [9.416, 6.224, 5.308], [9.2, 7.764, 5.803], [9.67, 3.433, 9.953], [2.765, 5.7, 11.069], [4.811, 8.603, 15.249], [0.161, 9.486, 11.239], [1.162, 8.623, 10.244], [8.571, 9.499, 8.756], [10.389, 3.931, 8.604], [4.933, 5.914, 14.718], [8.388, 1.513, 8.994], [7.034, 3.236, 10.415], [0.647, 7.113, 10.343], [10.216, 9.983, 13.946], [9.216, 4.729, 5.962], [3.746, 9.859, 6.428], [6.428, 7.874, 8.289], [5.076, 3.48, 5.8], [2.205, 9.547, 5.888], [0.645, 10.102, 5.732], [0.906, 2.618, 6.063], [0.977, 9.071, 8.699], [0.717, 1.18, 5.26], [4.931, 7.052, 10.278], [3.995, 2.358, 6.329], [5.842, 6.102, 6.367], [2.51, 2.918, 5.937], [4.596, 0.791, 8.711], [4.373, 1.052, 10.298], [0.59, 2.769, 7.683], [10.373, 3.712, 5.386], [2.637, 8.726, 10.883], [10.183, 8.895, 5.037], [7.748, 9.768, 12.83], [4.011, 7.732, 12.957], [5.168, 5.315, 12.248], [10.034, 5.529, 20.812], [8.239, 1.122, 15.163], [7.99, 5.534, 17.279], [4.733, 6.878, 18.958], [1.285, 1.394, 21.105], [6.534, 9.303, 22.202], [3.03, 4.056, 22.205], [6.534, 10.776, 20.813], [4.744, 4.234, 18.742], [10.036, 3.166, 18.525], [6.533, 2.804, 20.62], [1.263, 1.748, 19.031], [6.42, 1.614, 16.92], [4.782, 2.76, 22.578], [1.284, 2.764, 22.578], [4.804, 1.73, 19.056], [6.426, 2.907, 18.501], [10.033, 4.058, 22.205], [3.035, 10.779, 20.819], [10.094, 8.295, 18.456], [6.53, 4.055, 22.204], [3.102, 6.732, 16.992], [1.284, 8.012, 22.578], [10.037, 9.307, 22.206], [4.66, 10.194, 16.49], [3.034, 2.807, 20.619], [6.635, 9.622, 16.827], [4.783, 1.393, 21.104], [4.781, 6.641, 21.098], [8.199, 10.904, 17.193], [6.537, 8.053, 20.616], [6.414, 6.858, 17.076], [8.279, 2.76, 22.576], [1.296, 10.963, 17.501], [0.313, 7.446, 16.68], [3.144, 2.959, 18.532], [8.284, 8.01, 22.571], [1.283, 6.646, 21.102], [6.518, 8.329, 18.461], [1.28, 5.207, 22.631], [9.94, 4.713, 17.074], [1.385, 4.161, 18.541], [3.182, 4.073, 16.62], [4.782, 5.201, 22.626], [1.408, 5.623, 17.098], [1.263, 6.839, 18.933], [10.04, 2.809, 20.621], [3.034, 9.305, 22.204], [4.675, 9.35, 18.398], [0.887, 5.324, 15.116], [10.081, 9.824, 16.883], [8.275, 1.613, 18.859], [8.282, 5.202, 22.627], [8.42, 6.886, 18.794], [10.036, 10.779, 20.818], [8.312, 9.392, 18.646], [6.412, 4.282, 16.847], [6.533, 5.526, 20.812], [2.97, 8.165, 18.495], [10.188, 1.894, 16.936], [4.785, 8.008, 22.571], [3.032, 8.056, 20.618], [10.044, 8.058, 20.619], [3.118, 1.436, 17.152], [8.282, 6.641, 21.1], [1.277, 9.434, 18.865], [3.03, 5.529, 20.816], [8.283, 1.391, 21.105], [4.786, 10.45, 22.629], [8.282, 10.451, 22.63], [1.286, 10.455, 22.635], [4.773, 5.577, 17.256], [0.725, 4.243, 13.486], [6.619, 7.513, 13.49], [8.174, 4.106, 18.724], [6.482, 1.994, 14.893], [2.983, 2.319, 15.25], [4.63, 1.102, 15.002], [9.48, 3.639, 14.361], [1.419, 11.078, 15.443], [8.129, 4.47, 14.384], [1.464, 8.36, 13.247], [8.48, 5.642, 15.288], [4.268, 1.399, 12.223], [10.242, 1.502, 14.771], [1.478, 2.526, 13.902], [9.885, 4.902, 15.482], [6.198, 1.345, 12.789], [2.643, 9.352, 16.737], [6.71, 3.975, 14.015], [0.96, 9.0, 15.435]]}, "run_times": ["melt and quench of 2 cells with the learned potential PET-MAD, 64 runs (163 atoms): 2,626 to 5,977 s each on 4 vCPUs (AMD EPYC, Intel Xeon).", "r²SCAN relaxation, 128 runs (163 atoms): 97 to 1,027 s each on 16 vCPUs (AMD EPYC, Intel Xeon).", "HSE06 single point, 4 runs (163 atoms): 608 to 987 s each on 16 vCPUs (AMD EPYC, Intel Xeon)."]}